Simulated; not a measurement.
{"formula": "InSbS4", "space_group": "P2/m", "property": "effective masses", "method": {"name": "r²SCAN+rVV10 without spin–orbit coupling or phonons, as the bare bands' conductivity masses, averaged over each edge's carriers at 300 K", "program": "The DFT code and BoltzTraP2 26.3.1"}, "notes": ["The layers lie in the ab plane.", "A carrier's mass is the harmonic mean over directions.", "The distance to the next band is the least at one k-point, among the states within 0.1 eV of the edge.", "Coordinates of k are in the reciprocal axes of the conventional cell.", "The remaining notes are on the crystal's structure and ground state.", "Without spin–orbit coupling, a narrow gap in r²SCAN+rVV10 of a compound of Sb, Te, Hg or Tl can be too wide as well as too narrow."], "caution": "Some of these results are doubtful; see the notes after them.", "structure": {"cell": {"a": 6.381, "b": 3.666, "c": 5.909, "beta": 89.8}, "sites": [["In", "1a", 0, 0, 0], ["Sb", "1e", 0.5, 0.5, 0], ["S", "2m", 0.3423, 0, 0.251], ["S", "2n", 0.1817, 0.5, 0.7544]], "relaxed_in": "r²SCAN+rVV10", "starting_structure": "a calculated one from the Alexandria database"}, "values": {"electron_mass_mₑ": 0.62, "electron_masses_by_direction_mₑ": {"at 9° from a": 0.37, "along b": 0.74, "at 9° from the normal to the ab plane": 1.2}, "electron_mass_within_layers_mₑ": 0.5, "electron_density_of_states_mass_mₑ": 0.99, "effective_density_of_conduction_states_at_300_K_per_cm3": 2.5e+19, "conduction_bottom_at": "near k = (0.46, 0.5, −0.38)", "distance_to_the_next_conduction_band_eV": 1.79, "hole_mass_mₑ": 0.81, "hole_masses_by_direction_mₑ": {"along b": 0.33, "at 35° from the normal to the ab plane": 2.3, "at 35° from a": 4.6}, "hole_mass_within_layers_mₑ": 0.6, "hole_density_of_states_mass_mₑ": 1.5, "effective_density_of_valence_states_at_300_K_per_cm3": 4.4e+19, "valence_top_at": "zone-boundary point k = (0.5, 0, 0)", "distance_to_the_next_valence_band_eV": 0.22}, "ground_state": {"method": "r²SCAN+rVV10", "program": "dft", "energy_above_hull_meV_per_atom": 66, "magnetic_order": "none"}, "notes_on_the_results": {"notes": ["The gap of these bands, 0.56 eV, is well under HSE06's with spin–orbit coupling, 1.12, so their edges may be other states than the real ones, or have other shapes."], "on_the_method": {"known_error": "These bands' gap is far from HSE06's, which our tests don't cover, and a light band's mass can then be off by a factor of two or more."}}, "run_times": {"this_property": ["r²SCAN+rVV10 single point with band energies, 2 runs (6 atoms, 168 k-points): 6 s (bands at 1 k-point) and 13 s (bands at 117 k-points) on 4 vCPUs (AMD EPYC).", "r²SCAN+rVV10 single point with band energies, 4 runs (6 atoms, 168 k-points): from 4 s (bands at 283 k-points) to 8 s (bands at 251 k-points) on 16 vCPUs (AMD EPYC), summing to 22 s.", "BoltzTraP2, band interpolation and Boltzmann transport (6 atoms, 4 bands, 611 irreducible k-points): 11 s on 4 vCPUs (AMD EPYC).", "Together these used 7.9 vCPU-minutes."]}}